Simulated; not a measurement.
{"formula": "Cs3WBr8", "space_group": "Cmc2_1", "property": "magnetic ground state among collinear orders", "method": {"name": "r²SCAN+U+rVV10 (U = 3 eV on W)", "program": "dft", "known_error": "On oxides and halides with a U in our tests, it told rightly whether a magnet has a net moment or is an antiferromagnet in 158 of 184, missed measured ordered moments by 0.3 μB on average, and gave an order to 10 of 11 that really have none. Its competing phases and elements may have used any of our builds. Put on one zero, their energies agreed within 0.13 meV per atom in nine of ten, but about one magnetic run in fifty ended in another state."}, "notes": ["The moments are spins alone, and a site's is that within a sphere whose radius is about 0.4 of its atom's shortest bond. That holds only a third to three quarters of a 4d or 5d ion's spin.", "A label such as Br3 counts that element's sites, in the structure's order.", "The values with spin–orbit coupling rest on a further run, with no atom moved and the spins started along c. All the others leave it out.", "The magnetic orders were compared without spin–orbit coupling, which is strong on W, and can change which is lowest.", "With a U, an order of the d orbitals can distort a crystal far more than it really does."], "caution": "Some of these results are doubtful; see the notes after them.", "structure": {"cell": {"a": 10.857, "b": 18.137, "c": 8.974}, "sites": [["Cs", "4a", 0, 0.1558, 0], ["Cs", "8b", 0.209, 0.0892, 0.4994], ["W", "4a", 0, 0.3331, 0.4256], ["Br", "4a", 0, 0.0004, 0.2506], ["Br", "4a", 0, 0.2344, 0.6316], ["Br", "4a", 0, 0.3479, 0.929], ["Br", "4a", 0, 0.4314, 0.2226], ["Br", "8b", 0.1669, 0.2627, 0.286], ["Br", "8b", 0.1675, 0.4021, 0.5655]], "relaxed_in": "r²SCAN+U+rVV10 (U = 3 eV on W)", "starting_structure": "a calculated one from the Alexandria database"}, "values": {"magnetic_order": "ferromagnetic", "kind_of_order_is_decided_in_this_method": false, "net_moment_μB_per_formula_unit": 1.0, "magnetisation_T": 0.026, "site_moments_μB": {"W": 1.34, "Br3": -0.45, "Br2": -0.06, "Br4": -0.19}, "with_spin_orbit": {"sizes_of_spin_moments_μB": {"W": 1.31, "Br": {"from": 0.0, "to": 0.44}}, "net_spin_moment_μB_per_formula_unit": 0.97}, "without_it_on_the_same_k_points": {"sizes_of_spin_moments_μB": {"W": 1.34, "Br": {"from": 0.0, "to": 0.46}}, "net_spin_moment_μB_per_formula_unit": 1.0}, "list_of_orders": [{"order": "parallel spins", "energy_meV_per_magnetic_atom": 0}, {"order": "spins opposed in none of the W–W pairs at 7.53 Å and half at 7.66 Å", "energy_meV_per_magnetic_atom": 0.7}, {"order": "spins opposed in half of the W–W pairs at 7.53 Å and 1/4 at 7.66 Å", "energy_meV_per_magnetic_atom": 0.7}, {"order": "spins opposed in all of the W–W pairs at 7.53 Å and none at 7.66 Å", "energy_meV_per_magnetic_atom": 0.8}]}, "ground_state": {"method": "r²SCAN+U+rVV10", "program": "dft", "energy_above_hull_meV_per_atom": 96}, "notes_on_the_results": {"notes": ["By their coarse meshes of k-points, the list's energies can be several meV off.", "The crystal's relaxation moved far from the starting structure.", "The crystal's relaxation began in space group P6_3mc with 24 atoms in the primitive cell, and didn't keep that symmetry.", "The magnetic order is undecided, since the lowest states are too close to rank with confidence. One of them has opposed spins and no net moment, and the values are for another.", "This is the lowest state found from 12 collinear starts. The list's distances and energies, per W, are from rougher runs with fewer k-points, on the structure relaxed from parallel spins. With the full k-points, and relaxed only where that promised a gain, the best other state lies 0.7 meV per W higher. In the rougher runs, an opposed order at +1.4 meV per W has a gap in r²SCAN+U+rVV10 that is 0.06 eV wider than parallel spins'. The list leaves out further states, from +1.4 up.", "The electrons with a U may settle in several states, and this is the lowest that a search found in this cell. The orbitals with a U have less symmetry than the starting structure, and the atoms were free to follow. A run that starts from free atoms' orbitals, with high parallel spins, ends instead in a metal. That lies 20 meV per atom above the lowest state that a search of the orbitals finds, with both on a starting guess that a learned potential had relaxed and DFT hadn't.", "The gap in r²SCAN+U+rVV10 may be too narrow, but a U on Mo or W can also open a gap in a crystal that is really a metal."]}}